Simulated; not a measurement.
{"formula": "ZrTi2Pd4As4", "space_group": "Pm", "property": "electric field gradients and quadrupole couplings", "method": {"name": "r²SCAN", "program": "dft", "known_error": "In our tests on 74 crystals, 83 quadrupole couplings of various elements lay typically 10% from the measured ones, and within 25% four times in five, though small ones can be far off."}, "notes": ["The gradients are for atoms at rest. Vzz is the tensor's principal value of largest size. A coupling is the size of eQVzz/h, for the isotope's tabulated quadrupole moment Q (Stone, IAEA, INDC(NDS)-0833, 2021). A site's number counts its element's sites in the structure's order."], "caution": "Some of these results are doubtful; see the notes after them.", "structure": {"cell": {"a": 6.523, "b": 3.852, "c": 7.579, "beta": 90.54}, "sites": [["Zr", "1a", 0, 0, 0], ["Ti", "1a", 0.4941, 0, 0.1353], ["Ti", "1b", 0.5738, 0.5, 0.5072], ["Pd", "1a", 0.4066, 0, 0.7565], ["Pd", "1a", 0.8935, 0, 0.3797], ["Pd", "1b", 0.1875, 0.5, 0.2633], ["Pd", "1b", 0.677, 0.5, 0.8801], ["As", "1a", 0.3067, 0, 0.4421], ["As", "1a", 0.8062, 0, 0.6903], ["As", "1b", 0.2823, 0.5, 0.9422], ["As", "1b", 0.7684, 0.5, 0.1998]], "relaxed_in": "r²SCAN", "starting_structure": "a calculated one from the Open Quantum Materials Database"}, "values": {"sites": {"Zr": {"Vzz_1e21_V_per_m2": -3.47, "asymmetry": 0.14, "isotope": "91Zr", "quadrupole_coupling_size_MHz": 14.8, "highest_NQR_line_MHz": 4.41}, "Ti1": {"Vzz_1e21_V_per_m2": -1.31, "asymmetry": 0.32, "isotope": "49Ti", "quadrupole_coupling_size_MHz": 7.82, "highest_NQR_line_MHz": 1.66}, "Ti2": {"Vzz_1e21_V_per_m2": 2.29, "asymmetry": 0.8, "isotope": "49Ti", "quadrupole_coupling_size_MHz": 13.7, "highest_NQR_line_MHz": 2.73}, "Pd1": {"Vzz_1e21_V_per_m2": null}, "Pd2": {"Vzz_1e21_V_per_m2": null}, "Pd3": {"Vzz_1e21_V_per_m2": null}, "Pd4": {"Vzz_1e21_V_per_m2": null}, "As1": {"Vzz_1e21_V_per_m2": 4.15, "asymmetry": 0.1, "Vzz_axis": "towards a neighbouring Pd", "isotope": "75As", "quadrupole_coupling_size_MHz": 31.2, "highest_NQR_line_MHz": 15.6}, "As2": {"Vzz_1e21_V_per_m2": -15.2, "asymmetry": 0.41, "Vzz_axis": "towards a neighbouring Zr", "isotope": "75As", "quadrupole_coupling_size_MHz": 114, "highest_NQR_line_MHz": 58.7}, "As3": {"Vzz_1e21_V_per_m2": 10.3, "asymmetry": 0.05, "Vzz_axis": "towards a neighbouring Pd", "isotope": "75As", "quadrupole_coupling_size_MHz": 77.4, "highest_NQR_line_MHz": 38.7}, "As4": {"Vzz_1e21_V_per_m2": 5.62, "asymmetry": 0.17, "Vzz_axis": "at 28° to its shortest bond (to Pd)", "isotope": "75As", "quadrupole_coupling_size_MHz": 42.3, "highest_NQR_line_MHz": 21.2}}}, "ground_state": {"method": "r²SCAN", "program": "dft", "energy_above_hull_meV_per_atom": 14, "magnetic_order": "none"}, "notes_on_the_results": {"notes": ["In 10²¹ V/m², Vzz comes out as −2.96 (asymmetry 0.12) at Pd1, −3.57 (asymmetry 0.27) at Pd2, −1.44 (asymmetry 0.46) at Pd3 and +3.02 (asymmetry 0.22) at Pd4. That isn't given as a value, since it's what is left of large parts that cancel, on which our codes have disagreed.", "By Löwdin's projections, As2's p orbital along the axis of Vzz holds 1.35 electrons, and the two across it 1.20 each on average; As3's p orbital along the axis of Vzz holds 1.22 electrons, and the two across it 1.31 each on average; As4's p orbital along the axis of Vzz holds 1.27 electrons, and the two across it 1.31 each on average. These counts move charge from anions to cations, so they compare only between sites with like neighbours, and to about 0.03 electron. In our tests an imbalance of under 0.2 electron followed the gradient poorly.", "At Zr, Ti1 and Ti2, a coarser mesh of k-points may change the gradient by up to a quarter, or by 0.04 × 10²¹ V/m² where it is small."]}, "run_times": {"this_property": ["r²SCAN single point with electric field gradients, 2 runs (11 atoms): 31 s (448 k-points) and 47 s (924 k-points) on 16 vCPUs (AMD EPYC).", "r²SCAN single point (11 atoms, 448 k-points): 36 s on 16 vCPUs (AMD EPYC).", "Together these used 30 vCPU-minutes."]}}